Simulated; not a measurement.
{"formula": "Rb2NpI2Cl4", "space_group": "I4/mmm", "property": "magnetic ground state among collinear orders", "method": {"name": "r²SCAN+U (U = 1 eV on Np)", "program": "dft", "known_error": "Our tests don't give its error for the magnetic order of a compound of Np or Pu, and it can choose the wrong order, or give one to a crystal that really has none."}, "notes": ["The moments are spins alone, and a site's is that within a sphere whose radius is about 0.4 of its atom's shortest bond.", "The values with spin–orbit coupling rest on a further run, with no atom moved and the spins started along c. All the others leave it out. A small change in an actinide's spin doesn't show that the coupling matters little.", "The moments on neptunium are the spins alone, without the orbital moment, which opposes the spin and is usually as large or larger. The real moments on neptunium, and their order, may be quite different, or they may vanish.", "With spin–orbit coupling a gap in r²SCAN+U is usually too narrow, so it needn't be nearer the real one than the gap without."], "caution": "Some of these results are doubtful; see the notes after them.", "values": {"magnetic_order": "antiferromagnetic", "kind_of_order_is_decided_in_this_method": true, "net_moment_μB_per_formula_unit": 0.0, "site_moments_μB": {"Np": [2.9, -2.9]}, "with_spin_orbit": {"sizes_of_spin_moments_μB": {"Np": 2.75}}, "without_it_on_the_same_k_points": {"sizes_of_spin_moments_μB": {"Np": 2.9}}, "list_of_orders": [{"order": "the ground state's order (spins opposed in none of the Np–Np pairs at 7.70 Å and all at 7.87 Å)", "energy_meV_per_magnetic_atom": -0.6}, {"order": "spins opposed in all of the Np–Np pairs at 7.70 Å and half at 7.87 Å", "energy_meV_per_magnetic_atom": -0.4}, {"order": "spins opposed in half of the Np–Np pairs at 7.70 Å and half at 7.87 Å", "energy_meV_per_magnetic_atom": -0.4}, {"order": "parallel spins", "energy_meV_per_magnetic_atom": 0}]}, "structure": {"cell": {"a": 7.704, "c": 11.359}, "sites": [["Rb", "4d", 0, 0.5, 0.25], ["Np", "2a", 0, 0, 0], ["I", "4e", 0, 0, 0.2662], ["Cl", "8h", 0.238, 0.238, 0]], "relaxed_in": "r²SCAN+U (U = 1 eV on Np)", "starting_structure": "a calculated one from the Alexandria database"}, "ground_state": {"method": "r²SCAN+U", "program": "dft", "energy_above_hull_meV_per_atom": 51}, "notes_on_the_results": {"notes": ["By their coarse meshes of k-points, the list's energies can be several meV off.", "Spins are parallel out to 7.70 Å, and opposed in all of the Np–Np pairs at 7.87 Å and in none at 10.90 Å. The spins form alternating (001) layers, 5.7 Å apart. With its spins parallel, the net moment is 3.00 μB per formula unit, which counts the spin outside the spheres too. The spins lie 7.7 Å or more apart and hardly couple, so they would be paramagnetic at all but the lowest temperatures.", "This is the lowest state found from five collinear starts. The list's distances and energies, per Np, are from rougher runs with fewer k-points, on the structure relaxed from parallel spins. With the full k-points, and relaxed only where that promised a gain, this state lies 0.7 meV per Np below parallel spins. Relaxing this order promised next to no gain, so its structure is the one to which the parallel start relaxed. The list leaves out the state without moments, which lies at +2822.", "The electrons with a U may settle in several states, and this is the lowest that a search found in this cell. A run that starts from free atoms' orbitals, with high parallel spins, ends instead in another insulating state. That lies 74 meV per atom above the lowest state that a search of the orbitals finds, with both on a starting guess that a learned potential had relaxed and DFT hadn't."]}}